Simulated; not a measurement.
{"formula": "IrPS", "space_group": "P2_13", "property": "point defect", "of": {"defect": "S vacancy"}, "method": {"name": "HSE06 supercell at one k-point, with the atoms held where r²SCAN left them after a search in PBEsol, and corrected for its size", "program": "VASP 6.6.1, with our DFT code for the band gap and the permittivities, our DFT code for the search for higher spins, and pydefect 0.10.1 for the correction", "known_error": "Seven anion vacancies' levels were 0.5 eV from measured ones on average."}, "notes": ["The remaining notes are on the crystal's structure and ground state.", "The gap in r²SCAN is typically 20 to 30% too narrow, by our tests."], "caution": "Some of these results are doubtful; see the notes after them.", "structure": {"cell": {"a": 5.667}, "sites": [["Ir", "4a", 0.2562, 0.2562, 0.2562], ["P", "4a", 0.8616, 0.8616, 0.8616], ["S", "4a", 0.64, 0.64, 0.64]], "relaxed_in": "r²SCAN", "starting_structure": "a calculated one from the Materials Project"}, "values": {"host_band_gap_eV": 2.71, "stable_charges": null, "transition_levels": [{"charges": "+2/+1", "above_valence_band_eV": 0.78, "below_conduction_band_eV": 1.93}, {"charges": "+1/0", "above_valence_band_eV": 0.9, "below_conduction_band_eV": 1.81}, {"charges": "0/-1", "above_valence_band_eV": 2.14, "below_conduction_band_eV": 0.58}, {"charges": "-1/-2", "above_valence_band_eV": null, "below_conduction_band_eV": null}]}, "ground_state": {"method": "r²SCAN", "program": "our DFT code", "energy_above_hull_meV_per_atom": 14, "magnetic_order": "none"}, "notes_on_the_results": {"notes": ["Charges from +2 to −4 were calculated, in a supercell of 48 atoms whose images lie 9.8 Å apart. There, at one mean-value k-point, away from Γ, VASP relaxed 22 defect structures with PBEsol, and then, with r²SCAN, the best at each charge that the defect held. A relaxation stops, often at its first step in the second functional, once it is predicted to gain under 4 meV more in the first or 8 meV in the second, and that gain is counted. One that runs out of steps may have up to 50 meV left. The size correction (after Kumagai and Oba) uses a static permittivity of 15.6.", "VASP then ran HSE06 on six of the defect's structures and on the perfect cell, with the atoms held. Those are the states that were stable in r²SCAN or might become so, and the hybrid hasn't tested any other charge. The valence-band top is the perfect cell's highest level, moved by r²SCAN's step from its k-point to the true top, and the gap of 2.7 eV is HSE06's by our DFT code. These values leave out spin–orbit coupling, which narrows the ground state's gap by 0.06 eV.", "The level (+2/+1) lies 0.78 eV above the valence-band top and 1.93 eV below the conduction-band bottom. (+1/0) lies 0.90 eV above the valence-band top and 1.81 eV below the conduction-band bottom. (0/−1) lies 2.14 eV above the valence-band top and 0.58 eV below the conduction-band bottom.", "At a charge of 0, its nearest P (at first 2.18 Å away) moves about 0.25 Å inwards, and its 3 nearest Ir (at first 2.41 Å away) move about 0.05 Å outwards. At a charge of −1, with one unpaired electron and 45% of the atoms' spin on one Ir and one P, its nearest P (at first 2.18 Å away) moves about 0.25 Å inwards, and its 3 nearest Ir (at first 2.41 Å away) move by under 0.05 Å on average. At a charge of +1, with one unpaired electron and 69% of the atoms' spin on one P and three Ir, its nearest P (at first 2.18 Å away) moves about 0.05 Å inwards, and its 3 nearest Ir (at first 2.41 Å away) move about 0.05 Å outwards. At a charge of −2, its nearest P (at first 2.18 Å away) moves about 0.25 Å inwards, and its 3 nearest Ir (at first 2.41 Å away) move about 0.05 Å outwards. At a charge of +2, its nearest P (at first 2.18 Å away) moves about 0.2 Å outwards, and its 3 nearest Ir (at first 2.41 Å away) move about 0.1 Å outwards.", "Where a closed shell's last filled and first empty orbitals lay close in energy and were at least partly localised, our DFT code relaxed it in r²SCAN both without spin and as a triplet. For the charge of −2, where they lay 0.34 eV apart, the triplet lies 0.11 eV higher than the closed shell. So the spin at −2 is unsure in r²SCAN. Our DFT code then ran HSE06 on both spins, each held at its own structure in r²SCAN. In HSE06 the triplet at −2 is 0.07 eV higher than the closed shell. That is too near for HSE06 to settle the spin. At the closed shell's structure instead, the triplet lies 0.12 eV higher than the closed shell. No state with opposed spins and no net moment was sought.", "The charge +1 is stable by only 0.06 eV, which is within this method's error, so it may not be stable at all. In such a compound of Ir, HSE06's gap may be too wide as well as too narrow, and the levels' depths err with it.", "Separate calculations, on this crystal or similar ones, suggest that, at a charge of −2, −3 or −4, the vacancy may have a lower structure than this search found, in which an atom of another element has left its own site for the empty one. So the values that this is estimated to change most aren't given, and others may be off by some tenths of an eV. The other values and notes are for the structures that were found, which may persist behind a barrier that wasn't calculated.", "The remaining notes are on the crystal's structure and ground state.", "The crystal lies 14 meV per atom above another structure of this formula, one built by analogy with a form of IrSbS, in space group Pca2_1."]}, "run_times": {"this_property": ["Our DFT code, r²SCAN single point (12 atoms, 54 k-points): 9 s on 4 vCPUs (Intel Xeon).", "Our DFT code, HSE06 single point with band energies (12 atoms, 54 k-points, bands at 5 k-points): 49 s on 16 vCPUs (AMD EPYC).", "Our DFT code, r²SCAN single point with band energies (12 atoms, 5×5×5 k-mesh, bands at 4 k-points): 8 s on 4 vCPUs (Intel Xeon).", "Our DFT code, r²SCAN DFPT Γ-point phonons, permittivity and Born charges with their ground state (12 atoms, 5×5×5 k-mesh, further k-points of its own for the field's response): 25 s on 16 vCPUs (AMD EPYC).", "pydefect, finite-size charge corrections, 36 runs: 2 to 3 s each on 4 vCPUs, summing to 88 s.", "Our DFT code, r²SCAN relaxation of a supercell's atoms, to compare its spins, 2 runs (47 atoms, 1 k-point): 2.9 min (5 steps) and 11 min (spin-polarised, 7 steps) on 4 vCPUs (Intel Xeon).", "Our DFT code, HSE06 single point of a supercell, to compare its spins, 3 runs (47 atoms, 1 k-point): from 90 s to 4.2 min (spin-polarised) on 4 vCPUs (Intel Xeon), summing to 8.8 min.", "Its runs, timed or not, include those on the perfect crystal, and the semilocal search for the defect's structures."]}}